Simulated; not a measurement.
{"formula": "LaRhIrSnP", "space_group": "P4/nmm", "property": "Mössbauer parameters", "of": {"nucleus": "193Ir"}, "method": {"name": "r²SCAN", "program": "dft", "known_error": "These runs use's own PAW data, which differ from the ground state's."}, "notes": ["Spin–orbit coupling is left out, which can move the gradients at and beside Ir and Sn. In our tests it moved some heavy elements' by next to nothing, and Bi's in Bi₂Se₃ by over half."], "structure": {"origin_choice": 2, "cell": {"a": 4.408, "c": 10.089}, "sites": [["La", "2c", 0.25, 0.25, 0.2748], ["Rh", "2c", 0.25, 0.25, 0.591], ["Ir", "2a", 0.75, 0.25, 0], ["Sn", "2c", 0.25, 0.25, 0.8573], ["P", "2b", 0.75, 0.25, 0.5]], "relaxed_in": "r²SCAN", "starting_structure": "a calculated one from the Open Quantum Materials Database"}, "values": {"sites": {"Ir": {"isomer_shift_mm_per_s": -0.82, "quadrupole_splitting_mm_per_s": 0.38, "Vzz_1e21_V_per_m2": 2.45, "asymmetry": 0, "Vzz_axis": "along c"}}}, "ground_state": {"method": "r²SCAN", "program": "dft", "energy_above_hull_meV_per_atom": 59, "magnetic_order": "none"}, "notes_on_the_results": {"notes": ["The parameters are for atoms at rest. Velocities are for the γ ray of 73 keV. The splitting has the sign of eQVzz, for the ground level's tabulated quadrupole moment Q of +751 mb (Stone, IAEA, INDC(NDS)-0833, 2021).", "By Löwdin's projections in the DFT code, Ir's d orbitals hold 8.16 electrons, and dxy + dx²−y² − (dxz + dyz)/2 − dz² is −0.15, with z along the axis of Vzz. These counts move charge from anions to cations, so they compare only between sites with like neighbours, and to about 0.03 electron. A positive imbalance makes Vzz more positive, but uneven p orbitals, which aren't counted, often outweigh it.", "The isomer shift is against Ir metal, from the density at the nucleus by a straight line that is fitted to the measured shifts of 7 sites. So few sites make the known error itself unsure, and five of them are complex ions, which we calculated in salts of our own choice."]}, "run_times": {"this_property": ["r²SCAN single point with electric field gradients (10 atoms, 2,028 k-points): 2.5 min on 4 vCPUs (Intel Xeon).", "r²SCAN single point with electric field gradients on a coarser k-mesh as a check (10 atoms, 968 k-points): 40 s on 4 vCPUs (Intel Xeon).", "r²SCAN single point (10 atoms, 432 k-points): 40 s on 4 vCPUs (Intel Xeon).", "Together these used 16 vCPU-minutes."]}}